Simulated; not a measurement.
{"property": "hyperfine couplings of a paramagnetic defect, as ESR and ENDOR would see them", "host": "bixbyite In₂O₃", "formula": "In2O3", "defect": "Fe on a site of In", "symbol": "Fe_In", "charge": 2, "spin_S": "3/2", "lies_on": "site 1 of In's 2 kinds (6 O at a mean 2.18 Å in the crystal)", "method": "Every coupling is calculated by DFT, and not measured, in the plane-wave PAW program VASP 6.6.1 (a patched build), with the tensors as in Szász, Hornos, Marsman and Gali (Phys. Rev. B 88, 075202). Each is under its method's name: the screened hybrid HSE06; DD-PBE0, an unscreened hybrid with a share of 1/ε∞ = 0.232 of exact exchange (with ε∞ from r²SCAN in our DFT code); the meta-GGA r²SCAN; or the GGA PBEsol. With less exact exchange a trapped carrier tends to spread further. The cell has 160 sites, on r²SCAN's lattice from our DFT code, with the Γ point alone, a cutoff of 400 eV and the PAW files Fe_pv, In_d and O. The starting structure and the spin came from an earlier search over sites, shapes and spins, in r²SCAN and HSE06 in our DFT code. HSE06 relaxed it at that spin, aiming at forces under 0.05 eV/Å. Each method was then made self-consistent at that one structure and spin, from HSE06's orbitals. The contact term includes VASP's perturbative term for the core's polarisation at Fe and O, which VASP finds with a GGA's potential in every method. It leaves out the frozen core's polarisation at In. No zero-field splitting is given, since this method can't give one for spins on heavier atoms or on separate anions. The calculation is scalar-relativistic, with no spin–orbit coupling, and so has no g shift and no orbital term. It has no vibrations either. Nuclear spins, moments and abundances are from EasySpin's table, after Stone (IAEA INDC(NDS)-0658 and 0650).", "lab_check": "For transition-metal guests' own nuclei, the method missed its check against 28 measured couplings: HSE06's median error in a coupling's size was 39%, with 8 within 30%. DD-PBE0's was 39%, r²SCAN's 51% and PBEsol's 48%. Even the 16 d³ and d⁵ ions of V to Fe, which have little orbital moment, were all too small in size in HSE06, by 30 to 57%. The 5 d⁷ and d⁸ ions of Co, Ni and Cu, whose orbital term is left out, were all too large, by 15 to 216%. For nuclei other than transition-metal guests' own, the method passed its check against 73 measured couplings of 45 centres: HSE06's median error in a coupling's size was 7%, with 65 within 30%. DD-PBE0's was 7%, r²SCAN's 10% and PBEsol's 19%. HSE06's median error in 16 measured quadrupole couplings' sizes was 8%, and 58 of 71 centres had the point group of their source's model. Signs weren't checked, and many of the measured values were read from abstracts or from others' tables. Another 8 measured centres have no finished calculation.", "known_error": "In tests in HSE06 on a few centres, the largest coupling of the atom with the most spin changed by up to 7% in a cell twice as large (5 centres, in SiC, AlN, Si₃N₄ and HfO₂), by up to 3% with a higher cutoff and finer grids (9 centres), and by under 1% when relaxed further (10). In the first two of those tests, weaker couplings changed by up to 11% and 6%. All of those were at the Γ point. For five more centres in smaller cells of InGaZnO₄, In₂O₃ and ZnO, three of them at a mean-value point, the higher cutoff and finer grids changed none by over 4%. In narrower gaps the spin reaches further, and the errors are larger: for Se⁺ in Si, in PBEsol, 512 sites on a mesh changed the nearest Si's coupling by about 20%, and a weaker one by over a factor of two. Each PAW file was tested on a few small radicals or free ions, against all-electron X2C in PySCF in the same functional, with the coupling's operator by our own code. Each isotope below has VASP's error in a for the worst test with s-like spin, and for the worst with pure p or d spin, whose a comes from polarisation alone, where there was such a test. Those errors are percentages of the all-electron HSE06 value, and a positive one lies on the side away from zero. With p or d spin, much of r²SCAN's and PBEsol's difference from HSE06 in a is this error in the core's treatment, so b and the atoms' spins compare the functionals more fairly. The field gradients weren't tested in that way. Quadrupole couplings of B, Zn, Ga, Ge and In may be somewhat off. Searching 47 defects again, with three times the random moves, found a state that was over 0.1 eV lower at 5 of their 154 stable charges (3%), all in oxides.", "definitions": "Couplings are for H = S·A·I, with the state's whole spin S, and include the sign of the isotope's magnetic moment. The isotropic part a is the contact term. The axial part b is half of the dipolar principal value of largest size, so an axial tensor has a + 2b along its axis and a − b across it. At g = 2, 28.0 MHz splits a line by 1 mT. Vzz is the electric field gradient's principal value of largest size, and η is |Vxx − Vyy|/|Vzz|. In the methods other than HSE06, b and Vzz are from the principal values whose axes lie nearest to HSE06's. An atom's spin is the net spin, in electrons, of all the space that is nearer to it than to any other atom, so a vacancy's is shared among its neighbours. The parts by angular momentum are those within its PAW sphere, which misses much of a diffuse orbital and can take in some of a neighbour's. Places are in Å from the defect's middle. They and the axes are in the Cartesian frame of the primitive cell below. A small v is a vacancy.", "notes": ["Another state, with S = 5/2, was relaxed too, and in HSE06 lies 0.20 eV above this one.", "Spin lies in the d shell of Fe. Except in high-spin d⁵ and octahedral d³, the missing orbital term can change its couplings by up to a factor of three, or even their sign."], "structure_in_HSE06": {"in_words": "One Fe lies on a 6-fold site of In, with 6 O at 1.91 Å.", "atoms_as_element_x_y_z_spin": ["Fe 0.00 0.00 0.00 3.25", "O -1.24 0.76 -1.24 -0.05", "O 0.76 -1.24 -1.23 -0.05", "O -1.24 -1.24 0.77 -0.05", "O 1.24 1.24 -0.76 -0.05", "O 1.24 -0.76 1.24 -0.05", "O -0.77 1.24 1.24 -0.05"]}, "spin_on_all_atoms_by_element": {"HSE06": {"Fe": 3.25, "In": 0.05, "O": -0.3}, "DD-PBE0": {"Fe": 3.19, "In": 0.05, "O": -0.24}, "r²SCAN": {"Fe": 2.8, "In": 0.04, "O": 0.16}, "PBEsol": {"Fe": 2.42, "In": 0.05, "O": 0.53}}, "isotopes": {"⁵⁷Fe": {"I": "1/2", "γ/2π_MHz/T": 1.379, "natural_abundance_percent": 2.119, "tests_on_radicals": {"with pure d spin": {"all_electron_a_in_HSE06_MHz": -40.0, "VASP's_error_percent": {"HSE06": -3, "r²SCAN": 23, "PBEsol": 2}}}}, "¹¹⁵In": {"I": "9/2", "γ/2π_MHz/T": 9.386, "Q_barn": 0.77, "natural_abundance_percent": 95.71, "tests_on_radicals": {"with s-like spin": {"all_electron_a_in_HSE06_MHz": 3007, "VASP's_error_percent": {"HSE06": -3, "r²SCAN": 0, "PBEsol": 1}}, "with pure p spin": {"all_electron_a_in_HSE06_MHz": -489, "VASP's_error_percent": {"HSE06": -3, "r²SCAN": 2, "PBEsol": -2}}, "VASP's_error_in_b_in_HSE06_percent": 0}}, "¹⁷O": {"I": "5/2", "γ/2π_MHz/T": -5.774, "Q_barn": -0.0256, "natural_abundance_percent": 0.038, "tests_on_radicals": {"with s-like spin": {"all_electron_a_in_HSE06_MHz": -275, "VASP's_error_percent": {"HSE06": 3, "r²SCAN": 15, "PBEsol": 6}}, "with pure p spin": {"all_electron_a_in_HSE06_MHz": -58.8, "VASP's_error_percent": {"HSE06": 5, "r²SCAN": 69, "PBEsol": 19}}, "VASP's_error_in_b_in_HSE06_percent": 2}}}, "about_the_shells": "No symmetry was imposed on the runs. The approximate point group has those of the crystal's operations that keep the nearby atoms within 0.07 Å (0.2 Å in a flexible network, if its bonds match), and the main spins and their couplings within 15%, in HSE06 or on a mesh if one was run. Spins and tensors are averaged over it, since the supercell and its k-point often have less symmetry than the defect. Where they split like nuclei by more than that, the group found is too low. A shell is the nuclei of one element that lie about as far from the defect's middle and whose principal values match within about 5% of the largest, by symmetry or by chance. Its values are their mean, and its place, neighbours and axis are those of one of them. Only the defect's own atoms, those with the most spin and the most strongly coupled are given, and none that lies nearly as close to the defect's image in the next cell. The values are for one frozen structure, whose spin can be gathered on fewer atoms than ESR finds. A real centre that hops or tunnels between like distortions shows their average, and one on another of the host's sites may differ.", "approximate_point_group": "S6", "shells": [{"nucleus": "⁵⁷Fe", "count": 1, "role": "the defect's own and the one with the most spin in HSE06", "place_Å": "0.00 0.00 0.00", "neighbours": "6 O at 1.91 Å", "spin_on_each_atom": {"HSE06": 3.246, "DD-PBE0": 3.185, "r²SCAN": 2.796, "PBEsol": 2.418}, "spin_in_its_sphere_in_HSE06": {"s": 0.021, "p": 0.037, "d": 3.168}, "isotropic_a_MHz": {"HSE06": -14.3, "DD-PBE0": -14.5, "r²SCAN": -11.9, "PBEsol": -13.3}, "core's_part_of_a_in_HSE06_MHz": -37.5, "axial_b_MHz": {"HSE06": 0.52, "DD-PBE0": 0.53, "r²SCAN": 0.46, "PBEsol": 0.47}, "principal_values_in_HSE06_MHz": [-14.8, -14.8, -13.2], "axis_of_b_in_HSE06": "0.58 0.58 0.58"}, {"nucleus": "¹¹⁵In", "count": 6, "place_Å": "2.17 0.02 -2.53", "from_the_nearest_atom_with_the_most_spin_Å": 3.33, "neighbours": "6 O at 2.10 to 2.33 Å", "spin_on_each_atom": {"HSE06": 0.006, "DD-PBE0": 0.006, "r²SCAN": 0.006, "PBEsol": 0.007}, "spin_in_its_sphere_in_HSE06": {"s": 0.002, "p": 0.004, "d": 0.001}, "isotropic_a_MHz": {"HSE06": 18.7, "DD-PBE0": 17.8, "r²SCAN": 12.2, "PBEsol": 12.9}, "axial_b_MHz": {"HSE06": 1.75, "DD-PBE0": 1.79, "r²SCAN": 1.87, "PBEsol": 2.16}, "principal_values_in_HSE06_MHz": [22.2, 17.0, 16.9], "axis_of_b_in_HSE06": "-0.62 0.02 0.79", "quadrupole_coupling_eQVzz/h_MHz": {"HSE06": 178, "DD-PBE0": 178, "r²SCAN": 167, "PBEsol": 164}, "η_in_HSE06": 0.98}, {"nucleus": "¹¹⁵In", "count": 6, "place_Å": "-2.89 -0.05 -2.53", "from_the_nearest_atom_with_the_most_spin_Å": 3.84, "neighbours": "6 O at 2.11 to 2.25 Å", "spin_on_each_atom": {"HSE06": 0.002, "DD-PBE0": 0.002, "r²SCAN": 0.001, "PBEsol": 0.001}, "spin_in_its_sphere_in_HSE06": {"s": 0.002, "p": 0.002, "d": -0.001}, "isotropic_a_MHz": {"HSE06": 17.6, "DD-PBE0": 15.9, "r²SCAN": 8.07, "PBEsol": 2.73}, "axial_b_MHz": {"HSE06": 0.4, "DD-PBE0": 0.41, "r²SCAN": 0.44, "PBEsol": 0.47}, "principal_values_in_HSE06_MHz": [18.4, 17.4, 17.0], "axis_of_b_in_HSE06": "0.68 0.10 0.72", "quadrupole_coupling_eQVzz/h_MHz": {"HSE06": -153, "DD-PBE0": -153, "r²SCAN": -145, "PBEsol": -144}, "η_in_HSE06": 0.28}, {"nucleus": "¹⁷O", "count": 6, "place_Å": "0.76 -1.24 -1.23", "from_the_nearest_atom_with_the_most_spin_Å": 1.91, "neighbours": "1 Fe at 1.91 Å and 3 In at 2.25 to 2.33 Å", "spin_on_each_atom": {"HSE06": -0.046, "DD-PBE0": -0.038, "r²SCAN": 0.011, "PBEsol": 0.044}, "spin_in_its_sphere_in_HSE06": {"s": 0.001, "p": -0.049}, "isotropic_a_MHz": {"HSE06": -6.08, "DD-PBE0": -5.89, "r²SCAN": -5.03, "PBEsol": -3.12}, "core's_part_of_a_in_HSE06_MHz": -2.53, "axial_b_MHz": {"HSE06": 6.08, "DD-PBE0": 5.84, "r²SCAN": 4.37, "PBEsol": 3.73}, "principal_values_in_HSE06_MHz": [-12.8, -11.5, 6.08], "axis_of_b_in_HSE06": "-0.45 0.60 0.66", "quadrupole_coupling_eQVzz/h_MHz": {"HSE06": -6.78, "DD-PBE0": -6.69, "r²SCAN": -5.86, "PBEsol": -4.93}, "η_in_HSE06": 0.19}, {"nucleus": "¹⁷O", "count": 6, "place_Å": "0.96 1.42 -3.65", "from_the_nearest_atom_with_the_most_spin_Å": 4.04, "neighbours": "4 In at 2.10 to 2.27 Å", "spin_on_each_atom": {"HSE06": 0.009, "DD-PBE0": 0.01, "r²SCAN": 0.018, "PBEsol": 0.029}, "spin_in_its_sphere_in_HSE06": {"p": 0.008}, "isotropic_a_MHz": {"HSE06": -1.24, "DD-PBE0": -1.23, "r²SCAN": -1.64, "PBEsol": -1.35}, "core's_part_of_a_in_HSE06_MHz": 0.42, "axial_b_MHz": {"HSE06": -0.42, "DD-PBE0": -0.44, "r²SCAN": -0.64, "PBEsol": -0.87}, "principal_values_in_HSE06_MHz": [-2.08, -1.14, -0.5], "axis_of_b_in_HSE06": "-0.28 -0.21 0.94", "quadrupole_coupling_eQVzz/h_MHz": {"HSE06": -1.55, "DD-PBE0": -1.54, "r²SCAN": -1.47, "PBEsol": -1.62}, "η_in_HSE06": 0.17}, {"nucleus": "¹¹⁵In", "count": 6, "place_Å": "0.01 -5.07 -0.01", "from_the_nearest_atom_with_the_most_spin_Å": 5.07, "neighbours": "6 O at 2.17 to 2.23 Å", "spin_on_each_atom": {"HSE06": 0.0, "DD-PBE0": 0.0, "r²SCAN": 0.0, "PBEsol": 0.0}, "isotropic_a_MHz": {"HSE06": 1.2, "DD-PBE0": 1.03, "r²SCAN": -0.65, "PBEsol": -2.16}, "axial_b_MHz": {"HSE06": 0.13, "DD-PBE0": 0.13, "r²SCAN": 0.12, "PBEsol": 0.11}, "principal_values_in_HSE06_MHz": [1.45, 1.1, 1.04], "axis_of_b_in_HSE06": "-0.05 1.00 0.05", "quadrupole_coupling_eQVzz/h_MHz": {"HSE06": 158, "DD-PBE0": 158, "r²SCAN": 149, "PBEsol": 153}, "η_in_HSE06": 0.26}, {"nucleus": "¹⁷O", "count": 6, "place_Å": "-0.95 -3.66 -1.36", "from_the_nearest_atom_with_the_most_spin_Å": 4.02, "neighbours": "4 In at 2.11 to 2.25 Å", "spin_on_each_atom": {"HSE06": -0.001, "DD-PBE0": -0.001, "r²SCAN": 0.003, "PBEsol": 0.007}, "spin_in_its_sphere_in_HSE06": {"p": -0.001}, "isotropic_a_MHz": {"HSE06": -0.45, "DD-PBE0": -0.44, "r²SCAN": -0.51, "PBEsol": -0.5}, "core's_part_of_a_in_HSE06_MHz": -0.07, "axial_b_MHz": {"HSE06": -0.37, "DD-PBE0": -0.37, "r²SCAN": -0.45, "PBEsol": -0.55}, "principal_values_in_HSE06_MHz": [-1.19, -0.39, 0.24], "quadrupole_coupling_eQVzz/h_MHz": {"HSE06": 1.82, "DD-PBE0": 1.81, "r²SCAN": 1.74, "PBEsol": 1.67}, "η_in_HSE06": 0.66}, {"nucleus": "¹¹⁵In", "count": 6, "place_Å": "-2.54 2.88 5.06", "from_the_nearest_atom_with_the_most_spin_Å": 6.35, "neighbours": "6 O at 2.13 to 2.23 Å", "spin_on_each_atom": {"HSE06": 0.0, "DD-PBE0": 0.0, "r²SCAN": 0.0, "PBEsol": 0.0}, "isotropic_a_MHz": {"HSE06": 1.0, "DD-PBE0": 0.92, "r²SCAN": 0.34, "PBEsol": -0.3}, "axial_b_MHz": {"HSE06": 0.07, "DD-PBE0": 0.07, "r²SCAN": 0.07, "PBEsol": 0.08}, "principal_values_in_HSE06_MHz": [1.15, 0.95, 0.91], "axis_of_b_in_HSE06": "-0.34 0.62 0.71", "quadrupole_coupling_eQVzz/h_MHz": {"HSE06": -105, "DD-PBE0": -105, "r²SCAN": -100.0, "PBEsol": -102}, "η_in_HSE06": 0.65}], "agreement_between_methods": {"about": "Each is against HSE06. The overlap is 1 − Σ|s − s′|/Σ(|s| + |s′|) over all atoms, and is 1 where their spins are the same. The counts and the mean are over the shells above that have a principal value of 5 MHz or more in HSE06, and the mean is of the changes' sizes, in the principal value whose axis lies nearest to that of HSE06's largest. DD-PBE0 has nearly HSE06's share of exact exchange in this host, so their agreement is little test.", "DD-PBE0": {"overlap_of_the_atoms'_spins": 0.98, "shells_with_the_same_sign_of_a": "4 of 4", "same_strongest_shell": true, "mean_change_in_the_largest_principal_value_percent": 4}, "r²SCAN": {"overlap_of_the_atoms'_spins": 0.86, "shells_with_the_same_sign_of_a": "4 of 4", "same_strongest_shell": true, "mean_change_in_the_largest_principal_value_percent": 29}, "PBEsol": {"overlap_of_the_atoms'_spins": 0.75, "shells_with_the_same_sign_of_a": "4 of 4", "same_strongest_shell": true, "mean_change_in_the_largest_principal_value_percent": 36}}, "host_crystal": {"space_group": "Ia-3", "primitive_cell_Å": ["5.0785 5.0785 5.0785", "5.0785 -5.0785 -5.0785", "-5.0785 5.0785 -5.0785"], "supercell_matrix": [[-1, 1, 0], [-1, -1, -2], [-1, -2, -1]], "nearest_image_Å": 14.4}, "run_times": ["a rough start in PBEsol or PBEsol+U, an HSE06 relaxation, and the couplings in HSE06 and then in the three other methods, in VASP (160 atoms): 8,384 s on 32 vCPUs (AMD EPYC).", "a rough start in PBEsol or PBEsol+U and an HSE06 relaxation of the other state, in VASP (160 atoms): 22,674 s on 32 vCPUs (AMD EPYC)."]}